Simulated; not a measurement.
{"formula": "Sr4AlMoO8", "space_group": "Cmmm", "property": "magnetic ground state among collinear orders", "method": {"name": "r²SCAN+U (U = 2.7 eV on Mo)", "program": "dft", "known_error": "On oxides and halides with a U in our tests, it told rightly whether a magnet has a net moment or is an antiferromagnet in 158 of 184, missed measured ordered moments by 0.3 μB on average, and gave an order to 10 of 11 that really have none. Its competing phases and elements may have used one too. Put on one zero, their energies agreed within 0.13 meV per atom in nine of ten, but about one magnetic run in fifty ended in another state."}, "notes": ["The moments are spins alone, and a site's is that within a sphere whose radius is about 0.4 of its atom's shortest bond. That holds only a third to three quarters of a 4d or 5d ion's spin.", "The gap in r²SCAN+U may be too narrow, but a U on Mo or W can also open a gap in a crystal that is really a metal.", "A U can give moments to a compound with one d electron that really has none, as it does the metal SrVO₃, and VO₂, whose ions really pair."], "caution": "Some of these results are doubtful; see the notes after them.", "structure": {"cell": {"a": 5.4, "b": 12.677, "c": 5.459}, "sites": [["Sr", "4i", 0, 0.3502, 0], ["Sr", "4j", 0, 0.1453, 0.5], ["Al", "2a", 0, 0, 0], ["Mo", "2c", 0.5, 0, 0.5], ["O", "4i", 0, 0.1545, 0], ["O", "4j", 0, 0.3396, 0.5], ["O", "8o", 0.25, 0, 0.2459]], "relaxed_in": "r²SCAN+U (U = 2.7 eV on Mo)", "starting_structure": "a guess, made by putting other elements into another crystal's structure, and relaxing or resizing it with learned potentials"}, "values": {"magnetic_order": "antiferromagnetic", "kind_of_order_is_decided_in_this_method": true, "net_moment_μB_per_formula_unit": 0.0, "site_moments_μB": {"Mo": [0.52, -0.52]}, "list_of_orders": [{"order": "the ground state's order (spins opposed in none of the Mo–Mo pairs at 5.40 Å, all at 5.46 Å and all at 6.89 Å)", "energy_meV_per_magnetic_atom": -1.3}, {"order": "spins opposed in none of the Mo–Mo pairs at 5.40 Å, none at 5.46 Å and all at 6.89 Å", "energy_meV_per_magnetic_atom": -1.2}, {"order": "spins opposed in all of the Mo–Mo pairs at 5.40 Å, all at 5.46 Å and half at 6.89 Å", "energy_meV_per_magnetic_atom": -0.5}, {"order": "spins opposed in all of the Mo–Mo pairs at 5.40 Å, none at 5.46 Å and half at 6.89 Å", "energy_meV_per_magnetic_atom": -0.5}, {"order": "parallel spins", "energy_meV_per_magnetic_atom": 0}]}, "ground_state": {"method": "r²SCAN+U", "program": "dft", "energy_above_hull_meV_per_atom": 0}, "notes_on_the_results": {"notes": ["By their coarse meshes of k-points, the list's energies can be several meV off.", "Spins are parallel out to 5.40 Å, and opposed in all of the Mo–Mo pairs at 5.46 Å and in all at 6.89 Å.", "This is the lowest state found from seven collinear starts. The list's distances and energies, per Mo, are from rougher runs with fewer k-points, on the structure relaxed from parallel spins. With the full k-points, and relaxed only where that promised a gain, this state lies 1.3 meV per Mo below parallel spins. Relaxing this order promised next to no gain, so its structure is the one to which the parallel start relaxed. The list leaves out further states, from 0.0 up.", "The electrons with a U may settle in several states, and this is the lowest that a search found in this cell."]}}